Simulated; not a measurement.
{"formula": "Na2Li2ZrO4", "space_group": "C2/m", "property": "band gap", "method": {"name": "HSE06, without phonons or spin–orbit coupling, but for the values that name the coupling", "program": "dft", "known_error": "In our tests on crystals other than halides to which it gave 4 to 6 eV, HSE06 missed 14 measured band gaps by 0.4 eV on average, nearly always too narrow, and 28 edges of absorption by as much, either way."}, "structure": {"cell": {"a": 10.953, "b": 3.225, "c": 7.765, "beta": 127.8}, "sites": [["Na", "4i", 0.1743, 0, 0.7812], ["Li", "4i", 0.3428, 0, 0.6162], ["Zr", "2a", 0, 0, 0], ["O", "4i", 0.2158, 0, 0.3043], ["O", "4i", 0.4376, 0, 0.1148]], "relaxed_in": "r²SCAN", "starting_structure": "a calculated one from the Alexandria database"}, "values": {"band_gap_eV": 5.05, "gap_type": "direct", "valence_top_at": "Γ", "conduction_bottom_at": "Γ", "least_direct_gap_eV": 5.05, "band_gap_with_spin_orbit_eV": 5.05}, "ground_state": {"method": "r²SCAN", "program": "dft", "energy_above_hull_meV_per_atom": 30, "band_gap_eV": 4.05, "magnetic_order": "none"}, "notes_on_the_results": {"notes": ["Spin–orbit coupling doesn't change the gap in r²SCAN on this structure, and so is taken not to change HSE06's."]}, "run_times": {"this_property": ["HSE06 single point with band energies (9 atoms, 60 k-points, bands at 4 k-points): 18 s on 16 vCPUs (Intel Xeon).", "r²SCAN+SOC single point with band energies (9 atoms, 108 k-points, with a search for the band edges over many further k-points): 13 s on 16 vCPUs (Intel Xeon).", "Together these used 8.3 vCPU-minutes.", "Of these, the runs added for a study of the band edges with spin–orbit coupling (methods run: r²SCAN+SOC) used 3.5 vCPU-minutes.", "A calculation may also rest on runs that weren't added for it."]}}